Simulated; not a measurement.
{"formula": "Y3CoNi2", "space_group": "P4/mmm", "property": "magnetic moments under pressure", "method": {"name": "r²SCAN, from cells of slightly less and more volume with the shape and atoms relaxed, at 0 K", "program": "dft", "known_error": "In our tests of r²SCAN on three strongly magnetic metals, the net moment's fall with pressure was within 12% of the measured one in two of them, but three times too small in YFe₂, and in 29 crystals whose d ln m/d ln V was 1 or more, another meta-GGA found no magnetic order in half, and typically differed by a factor of two in the rest."}, "notes": ["The remaining notes are on the crystal's structure and ground state.", "r²SCAN puts the magnetic metals Cr, Fe and Co too low in energy beside many of their compounds, so one that has been made can seem unstable, most of all where that element is among its competing phases.", "r²SCAN can give a metal moments that are too large, or that the real one lacks, and can choose the wrong order."], "structure": {"cell": {"a": 3.378, "c": 10.124}, "sites": [["Y", "1a", 0, 0, 0], ["Y", "2g", 0, 0, 0.3333], ["Co", "1d", 0.5, 0.5, 0.5], ["Ni", "2h", 0.5, 0.5, 0.1629]], "relaxed_in": "r²SCAN", "starting_structure": "a calculated one from the Alexandria database"}, "values": {"log_moment_slope_with_log_volume": 1.3, "hydrostatic_bulk_modulus_GPa": 83.8}, "ground_state": {"method": "r²SCAN", "program": "dft", "energy_above_hull_meV_per_atom": 43, "magnetic_order": "antiferromagnetic"}, "notes_on_the_results": {"notes": ["With 2% less and more volume (steps of 0.02 in ln V), and the shape and atoms relaxed, in the same magnetic order, the pressure changes by +1.74 and −1.61 GPa, which is a bulk modulus of 83.8 GPa. Each 1% of volume changes a by 0.34% and c by 0.33%.", "The integral of the spin density's size, which is 0.46 μB per atom, changes by −2.60% when squeezed and by +2.61% when stretched, so d ln m/d ln V is 1.30."]}, "run_times": {"this_property": ["r²SCAN relaxation in a fixed cell, 5 runs (12 atoms, 484 k-points, spin-polarised): from 18 s (1 step) to 65 s (4 steps) on 16 vCPUs, summing to 2.9 min."]}}